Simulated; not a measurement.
{"step": "Al(CH3)2Cl* → Al(CH3)2* + Cl*", "covered_by": "Br*, 10 in the cell, or 7.2 a nm²", "face": "Al₃Ta(110)", "about": "Part of a network of reactions for the thermal atomic layer deposition of Al3Ta on itself. The slab was cut from the crystal at rev-vdW-DF2's lattice (a = 3.846, c = 8.550 Å), and is 8.1 Å thick, with its lowest 57% of atoms held and Al outermost. In rev-vdW-DF2 it had the lowest surface energy of 23 endings of 9 low-index faces that aren't polar, each in its smallest cell, at chemical potentials midway between those of the film's equilibria with its two neighbouring solids. In rev-vdW-DF2's tests of this slab with Cl, CO and an adatom, a finer k-mesh than the energies' moved an energy of adsorption by up to 0.01 eV (0.7%), a wider cell (where the site was the same) by 0.01 eV (0.6%), and more held layers by 0.04 eV (2.3%), where the percentages are of those energies' mean size.", "method": "Plane-wave PAW DFT in our DFT code. rev-vdW-DF2 made the structures and vibrations, from starts that learned potentials proposed, and r²SCAN+rVV10, optB88-vdW and RPBE are single points on those structures. optB88-vdW is close kin to rev-vdW-DF2, so their agreement shows little. RPBE has no dispersion, so it binds large fragments too weakly, to the slab and to each other. A star marks what is adsorbed. Energies are electronic, with no zero-point energy unless they say so. PET-MAD ran with D3 dispersion. The slab is Al66Ta18, with its lowest 48 atoms held, in a cell of 1.40 nm² by 27.5 Å, with a dipole correction. Its k-mesh is 2×2 shifted for structures and 3×3 for energies, which are extrapolated from a Gaussian smearing of 0.2 eV. Each energy had a search for lower electronic states. rev-vdW-DF2's also tested for a magnet, and the other methods have spin only where it found one. In a bond or a structure the slab's atoms are marked (s) and the layer's (l), and z is from the slab's highest atom under the layer alone. Atoms count as bonded within 1.22 times the sum of their covalent radii plus 0.1 Å, and hollows of different stacking aren't told apart. Wavenumbers are with the slab held still, so by the reduced mass the stretch of a bond to one of its atoms is too low, by up to about half where that atom is much the lighter. The layer is held still too, so the stretch of a heavy atom's bond to one of its light atoms can be several times too low. The layer's copies are spectators, and whatever the equation names is added to them. Every structure has that same count, which stay whole on the slab but are arranged anew, and its energy is taken against the layer alone, as its own search arranged it, which needn't be the lowest way. What is added can squeeze the spectators into the rest of a small cell, which can cost more than on a wide face at this coverage. Only a metal atom that is added, bare or in a complex, may bond to spectators, and not if one of its ligands is their like. Any other bond to one counts as another species, and so as another step. Whether such a layer would form, or last at a process's temperature, isn't tested here. Each reactant and product is at its lowest found, in a cell of its own with the whole layer. But Al(CH3)2Cl* was sought by landing the free molecule, so a lower form may lie behind a barrier. A path may pass through such a form, and the values still count from the given one.", "the_layer_alone_in_rev-vdW-DF2": {"copies_by_their_bonds": {"Br to 2 Al": 8, "Br to 2 Al and 1 Ta": 1, "Br to 1 Al": 1}, "it_rebuilds_the_face": "It moves atoms of the slab by up to about 1.6 Å."}, "search": "The learned potential PET-MAD began 18 scans and 40 guesses with the bonds half made, tried tops in 64 further arrangements of the spectators, and refined the lowest. A further search put DFT's top on the clean face among the spectators. Another search began from a low pose of Al(CH3)2Cl* that DFT had relaxed. DFT tried only the lowest few paths, and a lower one may exist. Moves between sites, of the spectators too, are taken to be faster than the step.", "known_errors": ["Against 15 barriers of small molecules on Ru, Rh, Ir and NiAl, derived from measurements (three are those of functionals that match molecular beams, one of them RPBE), the mean absolute error was 0.41 eV (46% of the mean size) in rev-vdW-DF2, 0.50 (55%) in r²SCAN+rVV10, 0.35 (39%) in optB88-vdW and 0.16 (18%) in RPBE. On average rev-vdW-DF2 put the 7 from the gas 0.56 eV (77%) too low, the 5 splittings on the surface 0.29 eV (31%) too low and the 3 recombinations 0.28 eV (22%) too high. In rev-vdW-DF2, 29 differences between them of over 0.2 eV (0.87 on average) were 58% off, and 86% had the right sign. So rev-vdW-DF2 missed our pass mark (0.2 eV and 25%, with differences under 50% off and 85% right in sign). RPBE met it. Trends between faces are barely tested. No measured case had a halogen, a precursor or a large ligand, or was on Mo or a silicide.", "In all 26 whole reactions that were checked against tabulated enthalpies (of metal halides, carbonyls and RuO₄), all four methods put the way from the gaseous precursor to the film too far uphill, by a mean 1.6 to 1.9 eV a molecule (47% to 57% of the mean size). Their spread doesn't show this error, and how it's shared among the steps is unknown.", "That check is of clean faces. Among spectators only two values were checked, water's binding among O on Ru and CO's barrier to burning among O on Rh (with 0.44 of a layer, against the measured 0.5), and the mean absolute error was 0.18 eV (20% of the mean size) in rev-vdW-DF2, 0.33 (37%) in r²SCAN+rVV10, 0.18 (21%) in optB88-vdW and 0.27 (30%) in RPBE. These are too few for a pass.", "A lower arrangement may exist. A fragment that is no step's reactant has seldom had such a start.", "Of 161 random states and tops on covered faces, a search twice as long from another seed found one lower by over 0.1 eV for 29 (18%), by 1.12 eV at most, and only a higher one for 25. It found one for 1 of the 2 that had none.", "In 14 random cases with no spin in the narrower cells, VASP's r²SCAN+rVV10 gave the saddles' heights over their two ends within 0.008 eV of this program's on average (1.0% of their mean size), and 0.04 eV at worst."], "outcome": "The top is a saddle that was converged on DFT's forces, with a negative curvature along its mode. DFT relaxations from its two sides gave the structures before and after it. Those could stop at 0.05 eV/Å, so either may be a shelf and no true minimum.", "top_above_the_reactants_eV": {"covered": {"rev-vdW-DF2": 0.61, "r²SCAN+rVV10": 0.68, "optB88-vdW": 0.6, "RPBE": 0.54, "range": "0.14 eV, 23% of their mean size (0.08 eV without RPBE)"}, "clean": {"r²SCAN+rVV10": 0.62, "optB88-vdW": 0.59, "RPBE": 0.52}}, "top_above_the_free_molecule_eV": {"covered": {"rev-vdW-DF2": 0.05, "r²SCAN+rVV10": 0.06, "optB88-vdW": -0.08, "RPBE": 0.9, "range": "0.98 eV, 360% of their mean size (0.14 eV without RPBE)", "signs": "differ"}, "clean": {"r²SCAN+rVV10": -1.07, "optB88-vdW": -0.89, "RPBE": -0.11}}, "rise_of_the_top_from_the_clean_face_eV": {"r²SCAN+rVV10": 1.13, "optB88-vdW": 0.81, "RPBE": 1.01, "signs": "agree"}, "rates": {"about": "By transition-state theory, at kT/h over the highest in free energy of the top and the two sides, with no tunnelling, diffusion or count of equivalent paths. Where two fragments meet, a constant is per site, and is to be multiplied by both coverages. The adsorbate's atoms vibrate harmonically on a rigid slab, with imaginary modes and those under 50 cm⁻¹ raised to that, which understates the entropy of what is loosely bound. They leave out the layer's own vibrations and the entropy of its arrangements. The products apart have no energy here, so no rise to them is counted.", "°C": [200, 300, 400], "forward": {"rev-vdW-DF2_zero_point_change_to_the_top_eV": -0.01, "rev-vdW-DF2_prefactor_over_the_top_at_300_°C_per_s": "6.4e+12", "log10_rate_constant_per_s": {"rev-vdW-DF2": [6.4, 7.5, 8.3], "r²SCAN+rVV10": [5.6, 6.9, 7.8], "optB88-vdW": [6.5, 7.6, 8.4], "RPBE": [7.2, 8.2, 8.9], "range": [1.6, 1.3, 1.1], "range_without_RPBE": [0.9, 0.7, 0.6]}}, "from_the_gas": {"about": "Of an ideal gas that is trapped at every collision, and then either leaves or takes this step, on 15 sites a nm². It assumes a free way to where the path begins, which may be a ready hole in the layer, so the real chance may be orders of magnitude lower.", "collisions_per_site_and_s_at_10_Pa": [8400.0, 7600.0, 7000.0], "log10_chance_per_collision_if_the_way_in_is_free": {"rev-vdW-DF2": [-6.0, -5.7, -5.5], "r²SCAN+rVV10": [-6.2, -5.9, -5.6], "optB88-vdW": [-4.6, -4.6, -4.5], "RPBE": [-15.1, -13.3, -11.9], "range": [10.5, 8.7, 7.4], "range_without_RPBE": [1.6, 1.3, 1.1]}}}, "in_rev-vdW-DF2": {"apart": {"Al(CH3)2Cl*": "Cl to 1 Al; Al to a spectator's Br", "Al(CH3)2*": "it lies clear of the slab; Al to a spectator's Br (×2)"}, "along_the_path": {"before": {"eV_against_the_top_on_the_structures_mesh": -0.59, "parting_Al1–Cl10_Å": 2.36, "bonded": "Cl to 1 Al; Al to a spectator's Br"}, "top": {"eV_against_the_top_on_the_structures_mesh": 0.0, "parting_Al1–Cl10_Å": 3.73, "bonded": "Cl to 1 Al; Al to a spectator's Br"}, "after": {"eV_against_the_top_on_the_structures_mesh": -0.6, "parting_Al1–Cl10_Å": 4.43, "bonded": "Cl to 1 Al; Al to a spectator's Br (×2)"}}, "at_the_top": {"bonds_to_the_slab_Å": {"Cl10–Al(s)": [2.15]}, "own_bonds_Å": {"Al1–C2": 1.95, "Al1–C6": 1.94}, "bader_charge_e": 0.01, "bader_charges_e": {"Al1": 2.22, "C2": -0.74, "C6": -0.77, "Cl10": -0.81}, "work_function_eV": {"the_layer_alone": 4.97, "with_it": 4.42}, "wavenumbers_cm-1": "50i 33 46 58 82 115 124 136 145 150 273 297 565 571 629 687 711 725 1183 1186 1391 1394 1398 1403 2935 2941 3004 3016 3024 3026", "to_the_nearest_spectators_Å": ["Al1–Br(l) 2.34", "H8–Br(l) 3.05", "Cl10–Br(l) 3.39"], "structure_Å": "Al1 0.00 0.00 3.84; C2 -0.14 1.51 5.06; H3 0.11 1.24 6.10; H4 0.55 2.32 4.75; H5 -1.15 1.94 5.05; C6 0.61 -1.81 4.17; H7 0.77 -1.97 5.25; H8 1.56 -2.00 3.65; H9 -0.11 -2.55 3.80; Cl10 -2.81 -1.91 2.30; Al(s) -2.75 -1.74 0.16; Br(l) -0.66 0.72 1.72; Br(l) 1.19 -3.84 1.25; Br(l) -5.43 -3.84 1.35"}}, "notes": ["Al(CH3)2Cl* is bound differently on the clean face (Al to 3 Al and 1 Ta; C to 1 Al; Cl to 1 Al), so the two faces' values are of unlike states.", "Al(CH3)2* is bound differently on the clean face (Al to 4 Al and 1 Ta), so the two faces' values are of unlike states.", "On the clean face, the saddle's mode hardly changes the reacting Al–Cl distance, so it's mainly another motion, such as a turn, a slide or an approach to the slab.", "The two faces' tops are bound in unlike ways, so their difference includes a change of path.", "In RPBE the reactant lies above the free molecule at this structure, so barriers and rates from that state mean little there."], "doubts": ["The barrier to getting through the layer from the gas has no estimate here, and may be what limits this step.", "Some of these results are doubtful; see the notes after them."], "notes_on_the_results": {"doubts": ["Al(CH3)2Cl*, with the layer, moves an atom of the slab by about 1.73 Å, so it doesn't simply lie on the face as that was cut.", "Al(CH3)2*, with the layer, moves an atom of the slab by about 1.58 Å, so it doesn't simply lie on the face as that was cut.", "The top, with the layer, moves an atom of the slab by about 1.96 Å, so it doesn't simply lie on the face as that was cut.", "The top is taken against the reactant's rearranged layer too."]}, "run_times": ["a search for a fragment's layers with the learned potential PET-MAD (100 atoms): 2,437 s on 16 vCPUs (AMD EPYC).", "anneals by molecular dynamics, and relaxations with a learned potential, and not DFT (94 atoms): 85 s on one shared H100.", "relaxations with a learned potential, and not DFT (94 atoms): 1 s on one shared H100.", "rev-vdW-DF2 relaxation of a slab in our DFT code, 5 runs (94 atoms): 61 to 242 s each on 16 vCPUs (AMD EPYC, Intel Xeon).", "rev-vdW-DF2 single point on a slab in our DFT code, with a search for lower electronic states, 6 runs (94 to 104 atoms): 32 to 603 s each on 16 vCPUs (AMD EPYC, Intel Xeon).", "a search for a fragment's poses with the learned potential PET-MAD (94 atoms): 876 s on 16 vCPUs (AMD EPYC).", "a search for a step's saddles with the learned potential PET-MAD, 4 runs (94 to 104 atoms): 1,428 to 2,655 s each on 16 vCPUs (AMD EPYC, Intel Xeon).", "a search for a fragment's poses among spectators with the learned potential PET-MAD (104 atoms): 961 s on 16 vCPUs (AMD EPYC).", "rev-vdW-DF2 search for a saddle and its ends in our DFT code, with the learned potential PET-MAD choosing the steps, 2 runs (104 atoms): 833 to 1,349 s each on 16 vCPUs (AMD EPYC, Intel Xeon).", "r²SCAN+rVV10 single point on a slab in our DFT code, with a search for lower electronic states, 3 runs (94 to 104 atoms): 203 to 346 s each on 16 vCPUs (AMD EPYC, Intel Xeon).", "optB88-vdW single point on a slab in our DFT code, with a search for lower electronic states, 3 runs (94 to 104 atoms): 48 to 83 s each on 16 vCPUs (AMD EPYC, Intel Xeon).", "RPBE single point on a slab in our DFT code, with a search for lower electronic states, 3 runs (94 to 104 atoms): 40 to 75 s each on 16 vCPUs (AMD EPYC, Intel Xeon).", "rev-vdW-DF2 force constants of an adsorbate by finite differences in our DFT code, 2 runs (104 atoms): 790 to 1,078 s each on 16 vCPUs (Intel Xeon)."]}